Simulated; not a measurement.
{"fragment": "Cl", "formula": "Cl", "covered_by": "Cl*, 8 in the cell, or 7.9 a nm²", "face": "Ru(0001)", "about": "Part of a network of reactions for the thermal atomic layer deposition of Ru on itself. The slab was cut from the crystal at rev-vdW-DF2's lattice (a = 2.711, c = 4.276 Å), and is 6.4 Å thick, with its lowest 50% of atoms held. In rev-vdW-DF2's tests of this slab with Cl, CO and an adatom, a finer k-mesh than the energies' moved an energy of adsorption by up to 0.01 eV (0.5%), a wider cell (where the site was the same) by 0.01 eV (0.6%), and more held layers by 0.07 eV (3.3%), where the percentages are of those energies' mean size.", "method": "Plane-wave PAW DFT in our DFT code. rev-vdW-DF2 made the structures and vibrations, from starts that learned potentials proposed, and r²SCAN+rVV10, optB88-vdW and RPBE are single points on those structures. optB88-vdW is close kin to rev-vdW-DF2, so their agreement shows little. RPBE has no dispersion, so it binds large fragments too weakly, to the slab and to each other. A star marks what is adsorbed. Energies are electronic, with no zero-point energy unless they say so. PET-MAD ran with D3 dispersion. The slab is Ru64, with its lowest 32 atoms held, in a cell of 1.02 nm² by 22.5 Å, with a dipole correction. Its k-mesh is 2×2 shifted for structures and 3×3 shifted for energies, which are extrapolated from a Gaussian smearing of 0.2 eV. Each energy had a search for lower electronic states. rev-vdW-DF2's also tested for a magnet, and the other methods have spin only where it found one. In a bond or a structure the slab's atoms are marked (s) and the layer's (l), and z is from the slab's highest atom under the layer alone. Atoms count as bonded within 1.22 times the sum of their covalent radii plus 0.1 Å, and hollows of different stacking aren't told apart. Wavenumbers are with the slab held still, so by the reduced mass the stretch of a bond to one of its atoms is too low, by up to about half where that atom is much the lighter. The layer is held still too, so the stretch of a heavy atom's bond to one of its light atoms can be several times too low. The layer's copies are spectators, and whatever the equation names is added to them. Every structure has that same count, which stay whole on the slab but are arranged anew, and its energy is taken against the layer alone, as its own search arranged it, which needn't be the lowest way. What is added can squeeze the spectators into the rest of a small cell, which can cost more than on a wide face at this coverage. Only a metal atom that is added, bare or in a complex, may bond to spectators, and not if one of its ligands is their like. Any other bond to one counts as another species, and so as another step. Whether such a layer would form, or last at a process's temperature, isn't tested here.", "the_layer_alone_in_rev-vdW-DF2": {"copies_by_their_bonds": {"Cl to 3 Ru": 8}}, "known_errors": ["Against 9 binding energies of H, O and small molecules on Ru, Rh and Ir, derived from measurements, the mean absolute error was 0.33 eV (29% of the mean size) in rev-vdW-DF2, 0.49 (43%) in r²SCAN+rVV10, 0.33 (29%) in optB88-vdW and 0.29 (25%) in RPBE. In rev-vdW-DF2, all of them were too strong. RPBE's error is mostly that of NH₃ and two alkanes, which it binds too weakly or not at all. In rev-vdW-DF2, 7 differences between them of over 0.2 eV (0.61 on average) were 25% off, and 100% had the right sign. So rev-vdW-DF2 missed our pass mark (0.2 eV and 25%, with differences under 50% off and 85% right in sign). Trends between faces are barely tested. No measured case had a halogen, a precursor or a large ligand, or was on Mo or a compound.", "That check is of clean faces. Among spectators only two values were checked, water's binding among O on Ru and CO's barrier to burning among O on Rh (with 0.44 of a layer, against the measured 0.5), and the mean absolute error was 0.18 eV (20% of the mean size) in rev-vdW-DF2, 0.33 (37%) in r²SCAN+rVV10, 0.18 (21%) in optB88-vdW and 0.27 (30%) in RPBE. These are too few for a pass.", "A lower arrangement may exist. A fragment that is no step's reactant has seldom had such a start.", "Of 161 random states and tops on covered faces, a search twice as long from another seed found one lower by over 0.1 eV for 29 (18%), by 1.12 eV at most, and only a higher one for 25. It found one for 1 of the 2 that had none.", "In 14 random cases with no spin in the narrower cells, VASP's r²SCAN+rVV10 gave the saddles' heights over their two ends within 0.008 eV of this program's on average (1.0% of their mean size), and 0.04 eV at worst."], "search": "The learned potential PET-MAD relaxed 56 starts, and then 32 changes to the lowest. Another learned potential relaxed the lowest again. DFT relaxed 5 of the proposed structures.", "reaction": "Cl(g) → Cl*", "its_energy_eV": {"covered": {"rev-vdW-DF2": -2.58, "r²SCAN+rVV10": -2.6, "optB88-vdW": -2.6, "RPBE": -1.87, "range": "0.73 eV, 30% of their mean size (0.02 eV without RPBE)", "signs": "agree"}, "clean": {"rev-vdW-DF2": -4.03, "r²SCAN+rVV10": -4.2, "optB88-vdW": -3.94, "RPBE": -3.39}}, "rise_from_the_clean_face_eV": {"rev-vdW-DF2": 1.45, "r²SCAN+rVV10": 1.6, "optB88-vdW": 1.33, "RPBE": 1.52, "range": "0.27 eV, 18% of their mean size (0.27 eV without RPBE)", "signs": "agree"}, "in_rev-vdW-DF2": {"bonded": "Cl to 3 Ru", "bonded_on_the_clean_face": "Cl to 3 Ru", "bonds_to_the_slab_Å": {"Cl1–Ru(s)": [2.5, 2.5, 2.51]}, "bader_charge_e": -0.4, "work_function_eV": {"the_layer_alone": 5.5, "with_it": 5.84}, "wavenumbers_cm-1": "143 144 244", "to_the_nearest_spectators_Å": ["Cl1–Cl(l) 3.56", "Cl1–Cl(l) 3.56", "Cl1–Cl(l) 3.56"], "structure_Å": "Cl1 0.00 0.00 1.91; Ru(s) -1.33 -0.76 -0.06; Ru(s) 1.33 -0.76 -0.06; Ru(s) 0.00 1.54 -0.06; Cl(l) -1.66 -3.15 2.04; Cl(l) 3.56 0.14 2.05; Cl(l) -1.89 3.02 2.04"}, "run_times": ["a search for a fragment's layers with the learned potential PET-MAD (77 atoms): 969 s on 16 vCPUs (AMD EPYC).", "anneals by molecular dynamics, and relaxations with a learned potential, and not DFT, 2 runs (72 to 73 atoms): 105 to 121 s each on one shared H100.", "relaxations with a learned potential, and not DFT, 3 runs (72 to 73 atoms): 1 to 2 s each on one shared H100.", "rev-vdW-DF2 relaxation of a slab in our DFT code, 13 runs (72 to 73 atoms): 36 to 144 s each on 16 vCPUs (AMD EPYC, Intel Xeon).", "rev-vdW-DF2 single point on a slab in our DFT code, with a search for lower electronic states, 5 runs (72 to 73 atoms): 43 to 611 s each on 16 vCPUs (AMD EPYC, Intel Xeon).", "a search for a fragment's poses with the learned potential PET-MAD (65 atoms): 48 s on 16 vCPUs (AMD EPYC).", "a search for a fragment's poses among spectators with the learned potential PET-MAD (73 atoms): 362 s on 16 vCPUs (Intel Xeon).", "r²SCAN+rVV10 single point on a slab in our DFT code, with a search for lower electronic states, 2 runs (72 to 73 atoms): 103 to 104 s each on 16 vCPUs (AMD EPYC).", "optB88-vdW single point on a slab in our DFT code, with a search for lower electronic states, 2 runs (72 to 73 atoms): 39 to 113 s each on 16 vCPUs (AMD EPYC, Intel Xeon).", "RPBE single point on a slab in our DFT code, with a search for lower electronic states, 2 runs (72 to 73 atoms): 30 to 115 s each on 16 vCPUs (AMD EPYC, Intel Xeon).", "rev-vdW-DF2 force constants of an adsorbate by finite differences in our DFT code (73 atoms): 110 s on 16 vCPUs (Intel Xeon)."]}